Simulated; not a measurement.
{"material": "amorphous Ge₄₀Sb₂₆Se₂₀Te₁₄", "nominal_atomic_percent": {"Ge": 40.0, "Sb": 26.0, "Se": 20.0, "Te": 14.0}, "how_its_cells_were_made": "A learned potential (a NEP) cooled 6 melts of about 100 atoms (starting temperature 1200 K) at 0.7 K/ps, under 0.3 GPa, and another, PET-MAD, annealed them. VASP, in r²SCAN+rVV10 without spin, then relaxed each glass's atoms and volume at 0 K. The melts were cooled under a load, which was chosen to bring six trial glasses near their measured densities. So fast a quench leaves more disorder than a real glass has, and the composition may really crystallise or unmix.", "cell": "Number 4 of 6. One cell's values scatter about the glass's.", "atoms_in_the_cell": {"Ge": 40, "Sb": 26, "Se": 20, "Te": 14}, "structure": {"method": "A learned potential's quench, last relaxed in r²SCAN+rVV10 by our DFT code.", "cubic_cell_side_angstrom": 14.24, "positions_angstrom": {"Ge": [[6.16, 3.34, 1.52], [13.89, 2.46, 9.81], [4.32, 0.15, 6.68], [3.0, 2.28, 6.47], [5.62, 4.04, 9.85], [9.05, 5.33, 11.23], [3.51, 7.26, 5.48], [8.14, 11.81, 0.81], [13.24, 9.46, 0.64], [10.25, 8.44, 7.04], [12.54, 13.77, 4.4], [13.47, 10.84, 6.88], [6.63, 3.58, 6.2], [9.15, 9.88, 13.86], [13.0, 5.89, 1.24], [7.58, 11.7, 6.82], [2.67, 8.89, 9.76], [10.7, 0.43, 11.04], [1.45, 5.42, 7.69], [7.73, 5.11, 9.16], [8.62, 3.21, 12.51], [1.57, 13.29, 8.22], [4.96, 10.92, 4.1], [5.41, 9.07, 0.45], [14.13, 14.21, 12.41], [11.92, 8.16, 4.15], [13.2, 0.6, 2.22], [6.54, 1.19, 6.74], [0.94, 3.13, 3.05], [4.11, 12.79, 8.61], [0.63, 2.55, 5.58], [2.08, 11.5, 14.09], [5.33, 12.61, 12.8], [3.29, 8.07, 1.34], [5.71, 4.04, 3.93], [7.23, 0.79, 9.12], [7.43, 6.9, 12.29], [5.99, 11.02, 1.84], [9.83, 10.74, 6.39], [1.79, 12.69, 11.97]], "Sb": [[5.04, 6.35, 11.13], [3.05, 1.58, 13.86], [7.8, 13.61, 13.13], [9.05, 1.28, 1.71], [13.15, 6.92, 11.42], [3.84, 0.05, 11.32], [8.68, 6.78, 5.62], [6.89, 6.82, 0.63], [2.58, 5.39, 1.79], [6.8, 12.35, 9.29], [5.0, 10.02, 12.22], [10.61, 10.51, 3.78], [12.42, 13.37, 0.09], [12.03, 9.32, 10.18], [10.39, 0.46, 5.8], [9.44, 12.31, 11.11], [4.13, 12.81, 0.97], [7.74, 9.45, 11.61], [6.03, 9.61, 6.17], [9.07, 4.3, 7.04], [6.28, 1.97, 11.44], [9.48, 7.88, 1.33], [4.35, 4.42, 7.47], [7.75, 13.72, 5.11], [4.35, 4.23, 13.97], [11.38, 10.79, 12.63]], "Se": [[1.31, 0.75, 2.42], [12.94, 14.23, 10.24], [14.19, 0.25, 6.03], [11.38, 12.04, 7.61], [6.42, 0.97, 1.72], [3.76, 2.67, 4.04], [1.42, 5.97, 5.27], [5.15, 6.37, 3.74], [11.67, 6.92, 13.62], [0.81, 7.66, 8.72], [13.89, 8.05, 2.72], [0.8, 5.66, 14.12], [12.65, 8.29, 6.52], [1.77, 1.34, 9.17], [8.35, 4.0, 0.6], [9.78, 8.31, 9.36], [0.1, 11.8, 1.24], [13.25, 11.45, 4.44], [9.63, 12.96, 2.31], [9.4, 2.28, 4.11]], "Te": [[0.87, 11.1, 10.15], [1.53, 8.92, 13.68], [11.46, 5.08, 10.15], [8.01, 9.16, 3.42], [3.83, 13.26, 4.37], [13.31, 3.9, 7.27], [12.5, 3.08, 2.26], [6.24, 7.29, 8.69], [9.67, 1.78, 9.07], [0.57, 2.47, 12.86], [10.82, 5.81, 4.05], [3.57, 10.39, 7.43], [2.77, 9.41, 3.6], [11.04, 2.1, 13.02]]}}, "density": {"method": "The volume that VASP's r²SCAN+rVV10 gave after the learned potential's quench.", "known_error": "It was about 4% under the measured density in 32 chalcogenide glasses and films.", "g_per_cm3": 5.43}, "thermal_conductivity": {"method": "Calculated by the harmonic theory of Allen and Feldman, in r²SCAN+rVV10 without spin, by our plane-wave PAW DFT code. That relaxed the cell's atoms again at its volume, to 0.003 eV/Å, and found its force constants by perturbation theory, at 300 eV and Γ. They were interpolated to 4×4×4 wavevectors. The long-ranged forces of the Born charges are left out in this cell, where the filled and empty levels at that k-point, which may be a defect's, lie within 0.5 eV, and the levels there are smeared by 0.05 eV. A mode's diffusivity sums its couplings to the others by the heat flux, and we gave that sum's delta function a Gaussian's standard deviation of 0.38 meV, which is four spacings of the lower half of the modes. The modes have Bose–Einstein statistics, and the structure is frozen at every temperature. Anharmonicity, the long free paths of sound waves, any electrons' heat and a film's interfaces are left out.", "known_error": "It usually reads low, and it failed its check on changes. For about 35 chalcogenide glasses and films at room temperature, it gave a median of about 0.75 of the measured value, and 0.6 to 1.15 for eight in ten. Most bulk selenides read about 0.7, as did Ge₂Sb₂Te₅, the best-measured film, while one laboratory's films and two Te-rich glasses mostly read high. It followed the changes among bulk Ge–Ga–Se glasses, but among like tellurides it did worse than assuming none. Other temperatures are unchecked, and many such glasses soften or crystallise below 600 K.", "at_300_k_w_per_m_k": 0.168, "along_x_y_and_z_at_300_k_w_per_m_k": [0.159, 0.175, 0.171], "by_temperature_w_per_m_k": {"100 K": 0.155, "150 K": 0.163, "200 K": 0.166, "250 K": 0.168, "300 K": 0.168, "400 K": 0.169, "500 K": 0.17, "600 K": 0.17}}, "run_times": ["r²SCAN+rVV10 relaxation, perturbation theory and Allen–Feldman sums in our DFT code (100 atoms): 991 s on 16 vCPUs (AMD EPYC)."]}